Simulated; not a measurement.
{"formula": "Ti4AgC3", "space_group": "P6_3/mmc", "property": "electric field gradients and quadrupole couplings", "method": {"name": "r²SCAN", "program": "dft", "known_error": "In our tests on 74 crystals, none a known magnet or with a U, 83 quadrupole couplings lay typically 10% from the measured ones, but small ones can be far off, and in four salts with nearly degenerate d orbitals Fe's Mössbauer splittings were mostly 1.6 to 3 times too large."}, "notes": ["The gradients are for atoms at rest. Vzz is the tensor's principal value of largest size. A coupling is the size of eQVzz/h, for the isotope's tabulated quadrupole moment Q (Stone, IAEA, INDC(NDS)-0833, 2021). A site's number counts its element's sites in the structure's order.", "The gradients are those of the magnetic state, whose order, uneven filling of the orbitals or slight distortion can give a site a gradient or an asymmetry that the structure's symmetry forbids. Where it makes a site's atoms differ, the largest is given. An NQR line leaves out the hyperfine field of that order, which would split it."], "caution": "Some of these results are doubtful; see the notes after them.", "values": {"sites": {"Ti1": {"Vzz_1e21_V_per_m2": 3.6, "asymmetry": 0.0, "Vzz_axis": "along c", "isotope": "49Ti", "quadrupole_coupling_size_MHz": 21.5, "highest_NQR_line_MHz": 4.6}, "Ti2": {"Vzz_1e21_V_per_m2": -0.1, "asymmetry": 0.0, "Vzz_axis": "along c", "isotope": "49Ti", "quadrupole_coupling_size_MHz": 0.587, "highest_NQR_line_MHz": 0.126}, "Ag": {"Vzz_1e21_V_per_m2": -8.96, "asymmetry": 0.0}, "C1": {"Vzz_1e21_V_per_m2": 0.48, "asymmetry": 0.0}, "C2": {"Vzz_1e21_V_per_m2": 0.4, "asymmetry": 0.0}}}, "structure": {"cell": {"a": 3.07, "c": 23.908}, "sites": [["Ti", "4e", 0, 0, 0.151], ["Ti", "4f", "1/3", "2/3", 0.0502], ["Ag", "2c", "1/3", "2/3", 0.25], ["C", "2a", 0, 0, 0], ["C", "4f", "1/3", "2/3", 0.6069]], "relaxed_in": "r²SCAN", "starting_structure": "a calculated one, made by putting other elements into a structure from the Materials Project or the Crystallography Open Database and relaxing it with the learned potential PET-OMat"}, "ground_state": {"method": "r²SCAN", "program": "dft", "energy_above_hull_meV_per_atom": 47, "magnetic_order": "ferromagnetic", "kind_of_order_is_decided_in_this_method": false}, "notes_on_the_results": {"notes": ["At Ti2, a coarser mesh of k-points changes the gradient by 6%.", "At Ag, C1 and C2, a coarser mesh of k-points may change the gradient by up to a quarter, or by 0.04 × 10²¹ V/m² where it is small.", "The remaining notes are on the crystal's structure and ground state.", "The magnetic order is undecided, since the lowest states are too close to rank with confidence. DFT often gives a metal weak moments that the real one lacks, so this one's may not be real."]}, "run_times": {"this_property": ["r²SCAN single point with electric field gradients, 2 runs (16 atoms, spin-polarised): 31 s (768 k-points) and 48 s (1,323 k-points) on 16 vCPUs (AMD EPYC)."]}}